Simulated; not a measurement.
{"formula": "CsRb2AuO", "space_group": "P4/mmm", "property": "Bader charges", "method": {"name": "r²SCAN+rVV10, with Bader's analysis of the density", "program": "our DFT code", "known_error": "In our tests on over 100 crystals, our DFT code's and VASP's mean charges of an element differed by 0.01 e in the median, and by about 0.3 e at most, in perchlorates, where our DFT code's match a calculation with all the electrons."}, "notes": ["A Bader charge is not an oxidation state: in a salt it's usually smaller, and in an alloy it also counts how the atoms share the space.", "Our own script averages the atoms' charges, and gives any maximum of the density on a bond between two like atoms of a non-metal or metalloid to those atoms.", "Electrons between the atoms, as in an electride, count as an atom's unless the density has a maximum there.", "The values leave out spin–orbit coupling."], "caution": "The crystal's structure or ground state is in some doubt; see the notes after the results.", "values": {"mean_charges_e": {"Cs": 0.74, "Rb": 0.78, "Au": -0.81, "O": -1.48}, "mean_basin_volumes_Å3": {"Cs": 37.8, "Rb": 29.6, "Au": 53.1, "O": 19.9}}, "structure": {"cell": {"a": 5.458, "c": 5.707}, "sites": [["Cs", "1a", 0, 0, 0], ["Rb", "2e", 0, 0.5, 0.5], ["Au", "1c", 0.5, 0.5, 0], ["O", "1b", 0, 0, 0.5]], "relaxed_in": "r²SCAN+rVV10", "starting_structure": "a calculated one from the Alexandria database"}, "ground_state": {"method": "r²SCAN+rVV10", "program": "our DFT code", "energy_above_hull_meV_per_atom": 56, "magnetic_order": "none"}, "notes_on_the_results": {"notes": ["The remaining notes are on the crystal's structure and ground state.", "The ground state's bands, in r²SCAN+rVV10, touch or overlap only slightly, and that functional can close a real gap."]}, "run_times": {"this_property": ["Our DFT code, r²SCAN+rVV10 single point with Bader charges (5 atoms, 588 k-points): 30 s on 4 vCPUs (Intel Xeon)."]}}